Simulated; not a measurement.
{"formula": "GaAl3N4", "space_group": "P-43m", "property": "lattice thermal conductivity", "of": {"temperature_K": 300}, "method": {"name": "the phonons' Boltzmann equation with three-phonon, four-phonon and isotope scattering, and wave-like tunnelling between branches, on forces from r²SCAN", "program": "The DFT code, phono3py 4.13 and FourPhonon 1.3, with our own scripts for the force constants", "known_error": "In our test of r²SCAN near 300 K on 44 crystals that are bonded in three dimensions, it lay typically 13% above single crystals' measured values and 50% above polycrystals', and one in ten was off by a factor of 2."}, "notes": ["Ga and Al are ordered here on sites with like surroundings, over which a real sample may mix them at random. The conductivity is the ordered model's. Scattering by disorder is left out, so the disordered alloy's may be several times lower, above all where it mixes unlike masses.", "The conductivity is a mean over directions, for the perfect lattice as it is at 0 K, whether or not that survives to this temperature.", "The force constants were fitted to the forces in 78 randomly displaced supercells, with Born charges found by perturbation theory with r²SCAN.", "The strongest bonds set the cubic forces' share, which says little of a loosely held atom.", "The carriers' medians are weighted by the heat that each mode carries, and that of the free path needn't be the product of the other two. These medians follow whichever modes still carry the heat, so more scattering can raise them.", "Branches are counted from the lowest at each wavevector.", "The phonons' mesh has 1,331 wavevectors, and a listed mode's share of the heat is that of all its equivalent wavevectors together. The modes nearest Γ also stand for the longer waves that the mesh misses, so their shares, and those of the lowest frequencies, depend on the mesh.", "Tunnelling between branches is in the conductivity, and is left out of the shares of the heat and of the medians.", "The grains' walls are taken to scatter every phonon.", "Wavevectors q are in the reciprocal axes of the conventional cell.", "The remaining notes are on the crystal's structure and ground state.", "The gap in r²SCAN is typically 20 to 30% too narrow, by our tests."], "caution": "The crystal's structure or ground state is in some doubt; see the notes after the results.", "values": {"conductivity_W_per_m_K": 120, "isotopically_pure_conductivity_W_per_m_K": 130, "conductivity_in_100_nm_grains_W_per_m_K": 44, "frequency_below_which_heat_is_carried_in_100_nm_grains_cm-1": {"50%": 239, "90%": 389}, "percent_of_heat_by_the_lowest_three_branches_in_100_nm_grains": 49, "lattice_thermal_diffusivity_mm2_per_s": 51, "isochoric_heat_capacity_MJ_per_m3_K": 2.43, "heat_carriers": {"median_free_path_nm": 240, "median_speed_km_per_s": 5.5, "median_lifetime_ps": 47, "percent_of_heat_capacity_that_carries_half_the_heat": 2.0}, "frequency_below_which_heat_is_carried_cm-1": {"50%": 130, "90%": 328}, "percent_of_heat_by_frequency_cm-1": {"0 to 50": 9, "50 to 100": 26, "100 to 150": 25, "150 to 200": 13, "200 to 250": 2, "250 to 300": 10, "300 to 350": 9, "350 to 400": 3, "over 400": 4}, "percent_of_heat_by_branch": {"1": 29, "2": 22, "3": 22, "4": 1, "5": 4, "6": 7, "7 to 24": 16}, "modes_that_carry_the_most_heat": [{"branch": 3, "at": "q = (1/11, 0, 0)", "equivalent_wavevectors": 6, "frequency_cm-1": 59, "speed_km_per_s": 8.5, "lifetime_ps": 250, "percent_of_heat": 6.0}, {"branch": 3, "at": "q = (1/11, 1/11, 0)", "equivalent_wavevectors": 12, "frequency_cm-1": 97, "speed_km_per_s": 9.5, "lifetime_ps": 110, "percent_of_heat": 5.6}, {"branch": 1, "at": "q = (1/11, 0, 0)", "equivalent_wavevectors": 6, "frequency_cm-1": 46, "speed_km_per_s": 6.6, "lifetime_ps": 230, "percent_of_heat": 3.3}, {"branch": 2, "at": "q = (1/11, 0, 0)", "equivalent_wavevectors": 6, "frequency_cm-1": 46, "speed_km_per_s": 6.6, "lifetime_ps": 230, "percent_of_heat": 3.3}, {"branch": 1, "at": "q = (2/11, 1/11, 0)", "equivalent_wavevectors": 24, "frequency_cm-1": 76, "speed_km_per_s": 6.3, "lifetime_ps": 92, "percent_of_heat": 3.3}, {"branch": 3, "at": "q = (2/11, 1/11, 0)", "equivalent_wavevectors": 24, "frequency_cm-1": 143, "speed_km_per_s": 8.3, "lifetime_ps": 48, "percent_of_heat": 2.9}, {"branch": 1, "at": "q = (1/11, 1/11, 0)", "equivalent_wavevectors": 12, "frequency_cm-1": 41, "speed_km_per_s": 4.2, "lifetime_ps": 210, "percent_of_heat": 2.0}, {"branch": 1, "at": "q = (3/11, 2/11, 1/11)", "equivalent_wavevectors": 48, "frequency_cm-1": 116, "speed_km_per_s": 4.8, "lifetime_ps": 53, "percent_of_heat": 2.0}], "heat_capacity_weighted_anharmonic_linewidth_percent_of_frequency": 0.25, "cubic_forces_at_classical_thermal_displacements_percent_of_harmonic": 12, "four_phonon_percent_of_heat_carrying_phonons_scattering": 2, "tunnelling_percent_of_conductivity": 1}, "structure": {"cell": {"a": 4.401}, "sites": [["Ga", "1a", 0, 0, 0], ["Al", "3c", 0, 0.5, 0.5], ["N", "4e", 0.2555, 0.2555, 0.2555]], "relaxed_in": "r²SCAN", "starting_structure": "a calculated one from the Open Quantum Materials Database"}, "ground_state": {"method": "r²SCAN", "program": "dft", "energy_above_hull_meV_per_atom": 20, "magnetic_order": "none"}, "notes_on_the_results": {"notes": ["The conductivity would be 2% higher without four-phonon scattering, and 3% lower in the relaxation-time approximation.", "Our own correction for the longest sound waves, which phono3py's mesh samples poorly, gives 10% of the conductivity.", "By the fitted force constants, the lowest optical mode at Γ is 254 cm⁻¹, with 53% of its kinetic energy on Ga, 33% on Al and 14% on N; and the lowest mode of the waves that double the cell, at R, is 165 cm⁻¹, with 78% of its kinetic energy on Ga and 13% on N.", "A separate calculation of its harmonic spectrum, by frozen waves, found no imaginary mode at its own wavevectors.", "The remaining notes are on the crystal's structure and ground state.", "Another structure of this formula, one from Alexandria in space group Pmn2_1, lies 18 meV per atom below the crystal."]}, "run_times": {"this_property": ["Drawing of randomly displaced supercells: 1 s on 4 vCPUs (Intel Xeon).", "r²SCAN single point, 82 runs: from 5 s (40 atoms, 4 k-points) to 17 s (40 atoms, 16 k-points) on 4 vCPUs (AMD EPYC), summing to 14 min.", "r²SCAN DFPT permittivity and Born charges with their ground state (8 atoms, 5×5×5 k-mesh, further k-points of its own for the field's response): 10 s on 4 vCPUs (AMD EPYC).", "phono3py and FourPhonon, phonon Boltzmann transport with three-phonon scattering and randomly sampled four-phonon processes, after a fit of force constants to given forces (8 atoms, 1,331 three-phonon q-points): 65 s on 16 vCPUs (Intel Xeon).", "Together these used 74 vCPU-minutes."]}}